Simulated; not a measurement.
{"material": "amorphous SiO₂/largely crystalline HfO₂ with an oxide layer of 75% Ba and 25% Mg", "family": "dipole layers between amorphous silica and largely crystalline hafnia", "design": {"dopant": "Ba", "codopant": "Mg", "share": 25}, "added_cations_1e14_per_cm2": {"Ba": 5.44, "Mg": 1.81}, "method": "Learned potentials made this structure. NEP89 quenched the two films, and PET-MAD relaxed them, and then, with every mass set to 25 u, melted the middle of the stack at 5000 K, held it at 3200 K for 4.5 ps, cooled it to 1400 K in 9 ps and then to 100 K, and relaxed it. r²SCAN at 500 eV (PAW, Γ point, dipole correction) then relaxed it for up to 12 steps, towards 0.12 eV/Å. Atoms tagged 0 stayed where the potentials put them, and those tagged 2 moved as one body. The undoped stacks' and crystalline oxides' values were calculated beforehand in the DFT code, with the same PAW files. A threshold shift is the vacuum step of a blank, which is the same stack with a layer of HfO₂, less this stack's.", "check_against_measurements": "This method missed its check: for six elements, differences between mean shifts were 0.32 V off, where 0.25 was allowed and predicting no change gives 0.44. That supports a large change's direction, and not its size. The other quantities are unchecked. No measured shift was compared for Ba.", "limits": "There is no silicon channel, gate metal or fixed charge, and the layer was put at the interface by hand. The potentials have no explicit long-range electrostatics. PET-MAD's energies favour large dipoles more than r²SCAN's do, so it probably exaggerates differences between layers. The slab's free faces can set its gap. The melt's height is fixed by an assumed volume for each oxide, which the added thickness mostly repeats.", "note": "This is one small glass. Its step scatters from glass to glass by 0.6 to 1.2 V, depending on the layer, so only the mean of many is a prediction. A state's shares are as the DFT code divides it among the atoms, and another division would give other shares.", "zero_of_the_shifts": "The blank only adds HfO₂ to HfO₂, which should shift nothing, yet its vacuum step lies 0.26 ± 0.05 V from that of the stack with no layer, for an unknown cause. So the zero of these shifts is unsure by about that much, and those from the blank were mostly more negative than the measured ones.", "threshold_shift_of_all_cells_V": {"mean": -1.314, "standard_error": 0.082, "cells": 126, "mean_from_the_stack_with_no_layer": -1.048}, "r2SCAN": {"vacuum_step_hafnia_less_silica_eV": -2.668, "slab_gap_eV": 2.282, "highest_filled_state_shares": {"Si": 0.06, "O": 0.94, "Hf": 0.0, "Mg": 0.0, "Ba": 0.0}, "lowest_empty_state_shares": {"Si": 0.0, "O": 0.41, "Hf": 0.59, "Mg": 0.0, "Ba": 0.0}, "threshold_shift_V": 1.508, "largest_force_left_eV_per_angstrom": 0.853, "dopants": {"Ba": {"effective_coordination_number": 6.41, "oxygen_bond_angstrom": 2.751, "share_of_its_oxygens_on_Si": 0.58, "share_of_its_oxygens_on_Hf": 0.58}, "Mg": {"effective_coordination_number": 4.66, "oxygen_bond_angstrom": 2.019, "share_of_its_oxygens_on_Si": 0.4, "share_of_its_oxygens_on_Hf": 0.7}}, "Si_O_Si_bridges": 40, "oxygens_on_one_Si": 16, "O_O_bonds": 0}, "structure_from_the_learned_potentials": {"cell_angstrom": [10.5, 10.5, 30.0], "elements": "Si Si O O Si O Si O Si Si O O O O O O Si O O Si O O Si O O O O O Si O O O O Si O O Si Si O O Si O Si Si O O Si Si O O O O O O Si O O O O O O O Si O O Si O Si Si O O Si O O O O O O Hf O Hf O O O Hf O O O O O O O Hf O O Hf O O O Hf O Hf Hf Hf Hf O Hf O Hf Hf O Hf O O O O O Hf O O Hf Hf O O Hf Hf O O O O O O O O O Hf Hf O O O Hf O Hf Hf O Mg Ba O O Ba O Mg Ba Ba Ba O Ba O O O", "tags": "0101000011100001110111100100111111100110000111000101011000111001111011102221111221112111112212221111212212212112212121122121211112111222112111121111111111111111", "positions_angstrom": [[4.026, 0.804, 6.342], [8.022, 3.246, 12.225], [7.85, 9.579, 5.496], [5.85, 7.863, 9.936], [6.425, 9.243, 6.253], [7.815, 1.216, 8.709], [9.622, 6.257, 6.171], [5.628, 2.714, 8.989], [2.89, 10.496, 11.53], [2.51, 2.72, 10.75], [3.268, 7.596, 10.498], [0.784, 2.546, 5.651], [5.471, 4.987, 5.702], [0.204, 5.222, 5.47], [9.85, 6.064, 7.789], [4.179, 7.028, 8.16], [6.842, 1.943, 9.827], [1.975, 10.375, 10.17], [6.724, 6.075, 7.763], [5.614, 6.639, 8.87], [10.245, 4.667, 9.967], [3.639, 3.856, 10.482], [0.171, 4.624, 11.547], [9.876, 7.841, 5.824], [8.093, 5.905, 5.661], [2.146, 9.91, 12.808], [2.8, 4.302, 5.59], [1.184, 4.244, 7.663], [7.297, 6.854, 15.742], [6.405, 0.914, 10.94], [1.665, 6.256, 9.155], [2.168, 2.14, 9.295], [8.27, 1.845, 13.026], [4.738, 4.021, 9.272], [5.492, 5.334, 9.845], [3.598, 0.368, 7.875], [8.024, 10.09, 8.619], [2.766, 7.474, 8.889], [6.496, 7.251, 17.134], [4.524, 2.376, 6.186], [1.084, 0.961, 5.954], [5.212, 10.276, 5.869], [9.383, 9.387, 6.065], [9.124, 9.027, 14.353], [9.372, 4.142, 12.368], [3.132, 1.603, 11.747], [1.238, 4.073, 6.051], [2.177, 0.593, 8.664], [4.113, 4.438, 7.842], [2.734, 7.402, 14.772], [6.049, 7.687, 5.855], [1.982, 8.705, 8.344], [2.629, 0.649, 5.473], [8.452, 9.588, 10.087], [6.226, 4.36, 14.441], [6.734, 9.429, 7.855], [9.28, 9.691, 7.67], [1.032, 0.646, 7.542], [7.698, 3.111, 10.641], [1.343, 3.438, 11.634], [0.92, 6.267, 16.168], [10.432, 10.447, 5.372], [4.257, 4.004, 6.285], [9.228, 10.439, 15.164], [0.764, 5.999, 12.063], [1.318, 7.73, 15.489], [8.894, 9.259, 12.802], [0.467, 5.274, 8.683], [4.703, 8.207, 11.062], [4.35, 9.789, 11.323], [7.802, 8.217, 15.014], [6.55, 6.152, 6.168], [5.44, 9.723, 23.816], [7.905, 8.304, 22.473], [2.89, 9.846, 23.929], [10.047, 3.163, 15.322], [8.531, 1.697, 17.231], [0.127, 1.07, 21.918], [2.452, 2.515, 18.517], [10.413, 9.874, 23.972], [9.741, 1.3, 23.619], [1.049, 0.98, 18.099], [0.129, 8.035, 21.858], [6.826, 4.12, 12.962], [9.508, 4.637, 23.486], [9.172, 2.612, 19.932], [3.431, 0.746, 18.993], [9.52, 6.163, 19.968], [6.474, 2.895, 20.229], [0.247, 4.729, 21.821], [3.001, 6.504, 23.857], [7.929, 4.452, 22.302], [5.202, 1.357, 19.827], [0.505, 2.963, 23.766], [8.374, 6.33, 23.947], [6.661, 9.908, 22.246], [6.365, 4.727, 18.256], [1.374, 7.825, 18.92], [5.371, 4.99, 21.863], [10.201, 4.692, 16.497], [5.469, 1.248, 22.01], [2.272, 9.569, 18.348], [4.144, 8.186, 23.367], [1.834, 2.959, 22.24], [5.026, 2.185, 16.07], [2.657, 8.213, 21.953], [1.546, 9.91, 22.323], [1.639, 9.021, 16.489], [4.196, 1.0, 23.62], [10.266, 4.23, 19.759], [8.534, 5.933, 16.225], [9.566, 7.979, 23.524], [0.314, 6.389, 23.828], [5.305, 8.148, 21.733], [2.735, 4.751, 22.012], [9.15, 9.955, 19.769], [5.722, 1.69, 24.628], [5.272, 4.523, 19.889], [6.122, 9.967, 20.182], [8.592, 2.909, 24.328], [6.87, 6.278, 22.429], [8.296, 1.818, 15.284], [7.98, 0.82, 22.898], [0.977, 4.099, 18.071], [4.264, 4.887, 23.521], [5.184, 7.899, 19.737], [1.264, 2.781, 20.261], [1.285, 9.959, 20.27], [4.163, 6.24, 19.543], [3.42, 2.964, 23.69], [6.813, 6.642, 20.175], [8.971, 4.439, 18.148], [5.839, 1.686, 17.954], [5.493, 6.716, 23.804], [2.674, 1.095, 22.098], [1.628, 6.414, 22.259], [7.907, 6.161, 18.436], [4.102, 8.733, 18.316], [5.952, 4.242, 24.308], [3.585, 3.326, 17.147], [10.35, 0.986, 19.767], [7.006, 3.456, 15.544], [10.133, 8.132, 19.69], [6.782, 2.757, 23.388], [3.653, 0.94, 15.575], [7.904, 0.046, 11.738], [0.144, 8.353, 10.821], [0.014, 8.198, 14.603], [4.99, 7.564, 12.484], [3.265, 5.703, 12.663], [4.696, 3.873, 14.656], [7.551, 2.912, 18.444], [3.741, 5.921, 16.842], [4.62, 9.378, 14.27], [7.461, 9.935, 17.529], [8.926, 7.874, 18.15], [1.28, 0.937, 14.744], [6.274, 5.974, 14.826], [6.458, 0.869, 15.327], [3.884, 3.087, 19.912]]}, "structure_after_r2SCAN": {"cell_angstrom": [10.5, 10.5, 30.0], "elements": "Si Si O O Si O Si O Si Si O O O O O O Si O O Si O O Si O O O O O Si O O O O Si O O Si Si O O Si O Si Si O O Si Si O O O O O O Si O O O O O O O Si O O Si O Si Si O O Si O O O O O O Hf O Hf O O O Hf O O O O O O O Hf O O Hf O O O Hf O Hf Hf Hf Hf O Hf O Hf Hf O Hf O O O O O Hf O O Hf Hf O O Hf Hf O O O O O O O O O Hf Hf O O O Hf O Hf Hf O Mg Ba O O Ba O Mg Ba Ba Ba O Ba O O O", "tags": "0101000011100001110111100100111111100110000111000101011000111001111011102221111221112111112212221111212212212112212121122121211112111222112111121111111111111111", "positions_angstrom": [[4.026, 0.804, 6.342], [8.047, 3.166, 12.168], [7.85, 9.579, 5.496], [5.89, 7.852, 9.916], [6.425, 9.243, 6.253], [7.815, 1.216, 8.709], [9.622, 6.257, 6.171], [5.628, 2.714, 8.989], [2.925, 10.483, 11.512], [2.505, 2.697, 10.728], [3.317, 7.569, 10.482], [0.784, 2.546, 5.651], [5.471, 4.987, 5.702], [0.204, 5.222, 5.47], [9.85, 6.064, 7.789], [4.192, 7.025, 8.144], [6.84, 1.939, 9.809], [1.987, 10.35, 10.17], [6.724, 6.075, 7.763], [5.619, 6.63, 8.859], [10.233, 4.673, 9.966], [3.639, 3.82, 10.45], [0.169, 4.601, 11.542], [9.876, 7.841, 5.824], [8.093, 5.905, 5.661], [2.259, 9.9, 12.843], [2.8, 4.302, 5.59], [1.184, 4.244, 7.663], [7.329, 6.519, 15.725], [6.383, 0.922, 10.925], [1.687, 6.22, 9.185], [2.138, 2.127, 9.285], [8.28, 1.724, 12.926], [4.741, 4.014, 9.258], [5.47, 5.335, 9.85], [3.598, 0.368, 7.875], [8.024, 10.09, 8.619], [2.781, 7.441, 8.882], [6.636, 6.858, 17.204], [4.524, 2.376, 6.186], [1.084, 0.961, 5.954], [5.212, 10.276, 5.869], [9.383, 9.387, 6.065], [9.032, 8.72, 14.179], [9.381, 4.073, 12.368], [3.157, 1.589, 11.713], [1.238, 4.073, 6.051], [2.177, 0.593, 8.664], [4.113, 4.438, 7.842], [2.726, 7.153, 14.448], [6.049, 7.687, 5.855], [1.952, 8.652, 8.361], [2.629, 0.649, 5.473], [8.431, 9.562, 10.068], [6.203, 4.148, 14.385], [6.734, 9.429, 7.855], [9.28, 9.691, 7.67], [1.032, 0.646, 7.542], [7.737, 3.088, 10.592], [1.348, 3.422, 11.602], [0.911, 5.952, 15.781], [10.432, 10.447, 5.372], [4.257, 4.004, 6.285], [9.139, 10.142, 14.973], [0.766, 5.966, 12.063], [1.295, 7.424, 15.13], [8.657, 8.972, 12.674], [0.467, 5.274, 8.683], [4.746, 8.199, 11.031], [4.378, 9.773, 11.292], [7.818, 7.897, 15.013], [6.55, 6.152, 6.168], [5.566, 9.12, 23.459], [8.032, 7.701, 22.116], [3.016, 9.244, 23.572], [10.032, 2.788, 15.056], [8.652, 1.302, 17.026], [0.276, 0.527, 21.567], [2.72, 1.946, 18.125], [10.539, 9.272, 23.615], [9.868, 0.698, 23.262], [1.176, 0.454, 17.761], [0.274, 7.477, 21.527], [6.806, 3.978, 12.905], [9.635, 4.035, 23.129], [9.36, 2.167, 19.648], [3.57, 0.151, 18.749], [9.846, 5.664, 19.674], [6.543, 2.351, 20.052], [0.394, 4.101, 21.475], [3.128, 5.902, 23.5], [8.056, 3.849, 21.945], [5.323, 0.786, 19.598], [0.631, 2.36, 23.409], [8.501, 5.727, 23.59], [6.788, 9.306, 21.889], [6.719, 4.21, 18.176], [1.596, 7.27, 18.526], [5.457, 4.437, 21.48], [10.282, 4.326, 16.179], [5.596, 0.645, 21.653], [2.423, 9.079, 18.032], [4.271, 7.584, 23.01], [1.961, 2.356, 21.883], [5.152, 2.037, 16.068], [2.784, 7.611, 21.596], [1.672, 9.307, 21.966], [1.678, 8.662, 16.178], [4.323, 0.398, 23.263], [10.55, 3.711, 19.383], [8.56, 5.524, 16.032], [9.693, 7.376, 23.167], [0.441, 5.787, 23.471], [5.386, 7.637, 21.336], [2.861, 4.149, 21.655], [9.305, 9.469, 19.486], [5.848, 1.088, 24.271], [5.258, 3.888, 19.466], [6.316, 9.412, 19.814], [8.718, 2.307, 23.971], [6.997, 5.676, 22.072], [8.263, 1.531, 15.087], [8.107, 0.217, 22.541], [1.237, 3.63, 17.621], [4.39, 4.285, 23.164], [5.474, 7.375, 19.286], [1.442, 2.2, 19.833], [1.384, 9.369, 19.901], [4.388, 5.753, 19.272], [3.547, 2.362, 23.334], [7.107, 6.222, 19.981], [9.229, 3.98, 17.864], [6.0, 1.269, 17.773], [5.619, 6.114, 23.447], [2.801, 0.493, 21.742], [1.754, 5.811, 21.902], [8.157, 5.672, 18.303], [4.226, 8.187, 17.92], [6.079, 3.64, 23.951], [4.094, 3.307, 17.448], [10.489, 0.509, 19.417], [7.033, 3.202, 15.427], [10.377, 7.661, 19.371], [6.908, 2.154, 23.031], [3.394, 1.09, 16.209], [7.818, -0.064, 11.7], [0.091, 8.278, 10.6], [-0.024, 7.969, 14.332], [5.055, 7.564, 12.457], [3.335, 5.618, 12.468], [4.69, 3.63, 14.63], [7.742, 2.451, 18.368], [3.453, 5.674, 16.771], [4.466, 9.172, 14.254], [7.652, 9.533, 17.318], [9.159, 7.399, 17.867], [1.178, 0.604, 14.863], [6.223, 5.744, 14.821], [6.332, 0.657, 15.131], [3.944, 2.372, 19.782]]}, "run_times": ["melt and quench of 2 cells with the learned potential PET-MAD, 64 runs (160 atoms): 1,938 to 5,224 s each on 4 vCPUs (AMD EPYC, Intel Xeon).", "r²SCAN relaxation, 127 runs (160 atoms): 118 to 1,087 s each on 16 vCPUs (AMD EPYC, Intel Xeon).", "HSE06 single point, 4 runs (160 atoms): 480 to 941 s each on 16 vCPUs (AMD EPYC, Intel Xeon)."]}